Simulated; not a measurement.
{"formula": "SrZrO3", "space_group": "Pnma", "property": "point defect", "of": {"defect": "La on Sr's site"}, "method": {"name": "HSE06 supercell at one k-point, with the atoms relaxed from where r²SCAN left them after a search in PBEsol, and corrected for its size, with r²SCAN's changes of energy in a larger supercell of 200 atoms", "program": "VASP 6.6.1, with our DFT code for the band gap and the permittivities, and pydefect 0.10.1 for the correction", "known_error": "Twenty donors' levels were 0.13 eV from measured ones on average, but the eight deeper than 0.1 eV were 0.3 off and the worst 1.2; those tests had no larger supercell and no relaxation in the hybrid."}, "notes": ["Charges from +1 to −1 were calculated, in a supercell of 80 atoms whose images lie 11.6 Å apart. There, at one mean-value k-point, away from Γ, VASP relaxed 15 defect structures with PBEsol, and then, with r²SCAN, the best at each charge that the defect held. A relaxation stops, often at its first step in the second functional, once it is predicted to gain under 4 meV more in the first or 8 meV in the second, and that gain is counted. One that runs out of steps may have up to 50 meV left. The size correction (after Kumagai and Oba) uses a static permittivity of 33 to 38 by axis.", "Only the nearest neighbours are listed, so longer bonds may be left out.", "The remaining notes are on the crystal's structure and ground state.", "The gap in r²SCAN is typically 20 to 30% too narrow, by our tests."], "caution": "Some of these results are doubtful; see the notes after them.", "structure": {"cell": {"a": 5.839, "b": 8.209, "c": 5.794}, "sites": [["Sr", "4c", 0.0303, 0.25, 0.4933], ["Zr", "4a", 0, 0, 0], ["O", "4c", 0.4814, 0.25, 0.5744], ["O", "8d", 0.2147, 0.5393, 0.7145]], "relaxed_in": "r²SCAN", "starting_structure": "a measured one from the Crystallography Open Database"}, "values": {"host_band_gap_eV": 5.31, "stable_charges": [1, 0], "further_charges_may_be_stable": true, "transition_levels": [{"charges": "+1/0", "above_valence_band_eV": 5.31, "below_conduction_band_eV": 0.0, "kind": "shallow donor"}]}, "ground_state": {"method": "r²SCAN", "program": "our DFT code", "energy_above_hull_meV_per_atom": 0, "magnetic_order": "none"}, "notes_on_the_results": {"notes": ["VASP then relaxed the perfect cell and two of the defect's structures in HSE06, on the same lattice. The perfect cell's atoms moved by up to 0.01 Å, which gained 0.02 eV, and the defect's structures were given the same moves beforehand. The valence-band top is the perfect cell's highest level, moved by r²SCAN's step from its k-point to the true top, and the gap of 5.3 eV is HSE06's by our DFT code.", "With r²SCAN, VASP also relaxed the states that are stable or nearly so in a larger supercell, of 200 atoms whose images lie 15.4 Å apart, and corrected them likewise. That changed their energies by −0.02 eV at +1 and −0.01 eV at 0. HSE06 wasn't run in that cell, and its energies at those charges are given the same changes.", "As the Fermi level rises through the gap, the defect's charge goes from +1 to 0. (+1/0) is shallow: no deeper state of its electron was found, and a hydrogen-like model with a calculated band mass of 0.7 free-electron masses binds it by under 0.01 eV. No negative state was found to be stable in the gap (but no starting structure put a second electron into the first one's distortion).", "Counting from the valence-band top, the study from r²SCAN's energies, in the same gap, has (+1/0) at 5.15 eV. That study's energy at a charge of 0 isn't plain r²SCAN's, whose self-interaction tends to spread a carrier. The trapped electron's energy is taken from its orbital, as calculated in the same structure without that carrier.", "At a charge of +1, it has 8 O at 2.44 to 2.84 Å, where Sr had 8 O at 2.53 to 2.91 Å.", "In HSE06 some of the charge is in a band at a charge of 0, so that state is left out.", "The defect's own relaxation in HSE06 gained 0.00 eV at +1.", "Where La has a partly filled d or f shell, its levels are less sure, since its starting structures and spins come from semilocal functionals, and a hybrid too can misplace such a shell. At a charge of −1 the extra electrons spread widely from each of the search's usual starting structures that settled in PBEsol, whose conduction band lies too low. So four distorted starting structures were relaxed again at a k-point where that band lies 0.23 eV higher. None gave a settled structure with those electrons localised in the gap. A DX centre isn't ruled out.", "These further numbers aren't settled. A state at a charge of 0 isn't counted, since some of the charge is in a band. If it is counted, then by HSE06's own states, at +1 and 0, (+1/0) lies 0.12 eV inside the conduction band. The energy of so spread an electron depends on the cell. At its one k-point, the perfect crystal's lowest empty level lies 0.32 eV above the conduction-band bottom, and the electron gains up to 0.12 eV by exchange with itself.", "A shallow level's depth isn't the hybrid's own, since the model takes its mass and permittivity from the study in r²SCAN. HSE06 often makes so wide a gap too narrow, by a few tenths of an eV or, in the widest, by over 2 eV, so levels may lie further from one edge or both than is given, and one just inside the true gap may be missed."]}, "run_times": {"this_property": ["Our DFT code, r²SCAN single point (20 atoms, 36 k-points): 6 s on 4 vCPUs (Intel Xeon 6975P-C).", "Our DFT code, HSE06 single point with band energies (20 atoms, 24 k-points, bands at 7 k-points): 3.4 min on 16 vCPUs (Intel Xeon).", "Our DFT code, r²SCAN single point with band energies (20 atoms, 64 k-points, bands at 4 k-points): 8 s on 4 vCPUs (AMD EPYC 9R45).", "Our DFT code, r²SCAN DFPT Γ-point phonons, permittivity and Born charges with their ground state (20 atoms, 36 k-points, further k-points of its own for the field's response): 36 s on 16 vCPUs (Intel Xeon).", "pydefect, finite-size charge corrections, 26 runs: 2 to 4 s each on 4 vCPUs, summing to 66 s.", "Its runs, timed or not, include those on the perfect crystal, and the semilocal search for the defect's structures."]}}